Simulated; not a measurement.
{"formula": "MgPtF6", "space_group": "C2/m", "property": "refractive index and optical absorption", "method": {"name": "r²SCAN+rVV10 by independent particles, moved to HSE06's gap, without excitons, local fields, phonons or spin–orbit coupling", "program": "dft", "known_error": "In our tests on 54 crystals with direct gaps over 1.2 eV, it missed the refractive index measured below the gap by 3% on average, while Abbe numbers were about a quarter too high, and absorption near the edge was often only half the measured."}, "notes": ["Local fields would lower the index and the absorption most for light polarised perpendicular to its layers. In our tests on four layered semiconductors, that index less the one within the layers was 0.2 to 0.6 too high, so a large birefringence may be half the real one, and a small one many times too small or of the wrong sign. If p, d or f levels of Pt form a band edge, spin–orbit coupling mixes them, which can brighten a weak or forbidden transition, though not one that parity forbids.", "If this gap lies between the filled and the empty d levels of Pt, excitations within that shell can absorb light far below it.", "The onsets share the error of HSE06's gap. We have no test on such crystals, and in our tests on nine compounds of Pd, Pt or Ir without moments, none an oxide, fluoride or chloride, HSE06 missed the measured gap by 0.3 eV on average, either way.", "Coordinates of k are in the reciprocal axes of the conventional cell.", "The remaining notes are on the crystal's structure and ground state.", "In our tests on compounds of Rh, Ir, Pd, Pt or Au with oxygen or a halogen, the gap in r²SCAN+rVV10 was typically 30 to 50% narrower than HSE06's, which may itself be too wide."], "caution": "Some of these results are doubtful; see the notes after them.", "values": {"refractive_index_at_long_wavelengths": 1.63, "electronic_permittivity": 2.67, "refractive_index_at_589_nm": 1.65, "refractive_index_at_589_nm_by_polarisation": {"along b": 1.61, "at 37° from a": 1.63, "at 50° from c": 1.72}, "birefringence_at_long_wavelengths": 0.095, "birefringence_at_589_nm": 0.101, "abbe_number": 46, "onset_of_direct_absorption_at_1_per_μm_eV": 4.88, "onset_above_band_gap_eV": 0.27, "onset_of_direct_absorption_at_10_per_μm_eV": 7.03, "direct_absorption_at_589_nm_per_μm": 0, "efficiency_of_an_ideal_solar_cell_0.5_μm_thick_by_direct_absorption_percent": 0.0}, "structure": {"cell": {"a": 4.947, "b": 8.172, "c": 4.953, "beta": 103.25}, "sites": [["Mg", "2a", 0, 0, 0], ["Pt", "2d", 0, 0.5, 0.5], ["F", "4i", 0.2455, 0, 0.7429], ["F", "8j", 0.2391, 0.3472, 0.7475]], "relaxed_in": "r²SCAN+rVV10", "starting_structure": "a calculated one from the Alexandria database"}, "ground_state": {"method": "r²SCAN+rVV10", "program": "dft", "energy_above_hull_meV_per_atom": 51, "magnetic_order": "none"}, "notes_on_the_results": {"notes": ["Every transition is moved up by 1.71 eV, which makes the least direct gap 4.73 eV, as in HSE06. The band gap in HSE06 is 4.61 eV, and without phonons nothing is absorbed between the two.", "The transition across r²SCAN+rVV10's least direct gap, at the zone-boundary point k = (0.5, 0.5, −0.5), is forbidden or nearly so: its Kane energy 2|p|²/m is under 0.01 eV. No transition at that point up to 3.0 eV higher has a mean Kane energy of 1 eV.", "The polarisations' onsets lie close together: their spread, from where one reaches 1 per μm to where all do, is 0.08 eV.", "Up to 12 eV, the mean ε₂, smoothed by 0.1 eV, has peaks of 0.41 at 5.5 eV, 3.0 at 7.6 eV and 6.9 at 9.1 eV.", "Spin–orbit coupling, which is left out, narrows the least direct gap by 0.07 eV, and may move the onsets by as much.", "The remaining notes are on the crystal's structure and ground state.", "The crystal lies 51 meV per atom above another structure of this formula, one built by analogy with a form of MgPdF₆, in space group R-3."]}, "run_times": {"this_property": ["HSE06 single point with band energies (8 atoms, 96 k-points, bands at 8 k-points): 12 s on 16 vCPUs (AMD EPYC).", "r²SCAN+rVV10 single point with independent-particle optics (8 atoms, 192 k-points, 48-point k-mesh for the optics, 63 bands, k·p interpolation between the k-points): 34 s on 4 vCPUs (AMD EPYC).", "r²SCAN+rVV10 single point with independent-particle optics (8 atoms, 192 k-points, 1 k-point for the optics, 18 empty bands): 17 s on 4 vCPUs (AMD EPYC).", "Together these used 6.6 vCPU-minutes."]}}